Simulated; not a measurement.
{"formula": "BaCu2InS4", "space_group": "I-42m", "property": "orbital make-up of the electronic states", "method": {"name": "r²SCAN, with Löwdin's projections of the states", "program": "our DFT code", "known_error": "In our tests on 61 crystals, our DFT code and VASP agreed within 0.05 eV on a centre and 1 point on a share nine times in ten, but another choice of orbitals often changes a share by 10 to 60% of itself, and typically moves a centre by 0.1 eV, or by 0.3 for an early metal's d and 0.7 for a metal's p."}, "notes": ["Our DFT code projects the states on free atoms' orbitals, made orthogonal by Löwdin's method, and our own script averages over energy, so counts and shares are approximate.", "A shell's centre is the mean energy of the middle 80% of its filled states, over all its element's atoms, and its marks are the means around their 10% and 90% points. Its count includes its share of the bonds, so a formally empty shell has one too.", "Energies are from the Fermi level, and states are counted down to −12 eV, or −17 for Ba 5p, In 5s, In 5p and S 3p. A shell may have gaps between its marks, so its centre is a mean and needn't be a level. Weight in a distant band can pull a mark far out, and the centre too.", "Densities of states are of both spins, and are converged to about 5%, except beside narrow peaks and in dips. Those at the Fermi level are averaged over about 0.1 eV, so beside a steep edge they take in its tail.", "The rest of the states lies in shells that aren't named, such as most elements' outer s, or in no orbital, as between the atoms. Most metals' empty p shells aren't projected on, so their neighbours' counts and shares take in part of that weight.", "The empty d shell of Ba is projected on for the shares, and not for the counts.", "The d shell of Ba is wide enough to take in part of the neighbours' states, so its weight at the Fermi level can be too high.", "These states are calculated without spin–orbit coupling, which would split Ba 5p and In 5p."], "caution": "The crystal's structure or ground state is in some doubt; see the notes after the results.", "values": {"filled_shells": {"Ba 5p": {"electrons_per_atom": 6.0, "centre_eV": -12.24, "lower_mark_eV": -13.4, "upper_mark_eV": -11.3}, "Cu 3d": {"electrons_per_atom": 9.7, "centre_eV": -2.2, "lower_mark_eV": -3.6, "upper_mark_eV": -1.1}, "In 5s": {"electrons_per_atom": 1.0, "centre_eV": -6.89, "lower_mark_eV": -13.5, "upper_mark_eV": -3.4}, "In 5p": {"electrons_per_atom": 1.6, "centre_eV": null, "lower_mark_eV": null, "upper_mark_eV": -1.9}, "S 3p": {"electrons_per_atom": 4.9, "centre_eV": -2.98, "lower_mark_eV": -5.3, "upper_mark_eV": -1.0}}, "states_at_the_fermi_level_per_eV_per_atom": 0.35, "mean_states_per_eV_per_atom_in_ranges_from_the_fermi_level": {"−1.5 to 0 eV": 0.64, "−0.3 to 0 eV": 0.43, "0 to 0.3 eV": 0.32, "0 to 1.5 eV": 0.084}, "shares_at_the_fermi_level_percent": {"S 3p": 50, "Cu 3d": 39, "Ba 5d": 3, "In 5p": 2, "the rest": 6}, "states_at_the_fermi_level_per_eV_per_atom_of_its_element": {"Ba 5d": 0.082, "Cu 3d": 0.55, "In 5s": 0.006, "In 5p": 0.047, "S 3p": 0.35}}, "structure": {"cell": {"a": 6.54, "c": 8.357}, "sites": [["Ba", "2a", 0, 0, 0], ["Cu", "4d", 0, 0.5, 0.25], ["In", "2b", 0, 0, 0.5], ["S", "8i", 0.2087, 0.2087, 0.3141]], "relaxed_in": "r²SCAN", "starting_structure": "a calculated one from the Alexandria database"}, "ground_state": {"method": "r²SCAN", "program": "our DFT code", "energy_above_hull_meV_per_atom": 81, "magnetic_order": "ferromagnetic", "kind_of_order_is_decided_in_this_method": false}, "notes_on_the_results": {"notes": ["Part of In 5p lies far down, among the s bands, which pull its lower mark down to −13.4 eV, and can pull its centre too, which comes out at −6.51 eV, so neither is given as a value.", "Within 1.5 eV of the Fermi level the density of states, per eV and atom and averaged over about 0.1 eV, is highest (1.34) at the lower end of that range. Unaveraged, it is under 0.002, as in a gap or a very light band, from about +0.78 to +1.33 eV.", "The remaining notes are on the crystal's structure and ground state.", "The magnetic order is undecided, since the lowest states are too close to rank with confidence. DFT often gives a metal weak moments that the real one lacks, so this one's may not be real."]}, "run_times": {"this_property": ["Our DFT code, r²SCAN single point with density of states, 2 runs (8 atoms, 8×8×8 k-mesh, 14×14×14 k-mesh for the density of states, spin-polarised): 69 to 73 s each on 16 vCPUs (AMD EPYC).", "Of these, the runs added for the analysis of the shells (methods run: r²SCAN) used 18 vCPU-minutes.", "Of these, the runs added for the analysis of the Fermi level (methods run: r²SCAN) used 19 vCPU-minutes.", "A calculation may also rest on runs that weren't added for it."]}}